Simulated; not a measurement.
{"formula": "Ba3Ge2Sb2", "space_group": "Immm", "property": "optical response and colour of a metal", "method": {"name": "r²SCAN+rVV10", "program": "dft", "known_error": "In our tests on 21 metals, its reflectance near 633 nm missed the measured one by 4 percentage points in the median, but by 19 to 28 in copper, TiN and AuAl₂, and in an earlier test by 38 in VN."}, "notes": ["The spectrum is that of independent particles, without local fields or spin–orbit coupling. The free electrons' damping isn't calculated, but taken as 0.1 eV. The transitions between bands are smeared by 0.1 eV, and their lifetimes, which would smooth peaks and dips, are left out.", "A reflectance is a flat surface's at normal incidence, and the colour is that of its mirror reflection in daylight. They and ε are means over polarisations. The film is free-standing and has that mean ε, and the sunlight is AM1.5G. The sphere is far smaller than the wavelength, and a value for a range is a mean over photon energy. The dip is the lowest clear local minimum from 390 to 750 nm, and its place is only rough.", "The lowest plasmon is taken as the first energy at which ε₁ rises through zero with an ε₂ under 2, or under 5 if that zero is sharp. The strongest peak of energy loss can lie far higher. Over 8 eV ε₁ often grazes zero, so the plasmon can be many eV wide, and another zero could have counted. Its energy hasn't been tested against measurement."], "structure": {"cell": {"a": 4.952, "b": 4.984, "c": 19.835}, "sites": [["Ba", "2a", 0, 0, 0], ["Ba", "4j", 0.5, 0, 0.1793], ["Ge", "4i", 0, 0, 0.4339], ["Sb", "4j", 0.5, 0, 0.3614]], "relaxed_in": "r²SCAN+rVV10", "starting_structure": "a calculated one from the Alexandria database"}, "values": {"unscreened_plasma_energy_of_free_electrons_eV": 2.72, "least_unscreened_plasma_energy_over_polarisations_eV": 1.68, "polarisation_of_plasmon_and_onset": "along a", "lowest_plasmon_eV": 10.32, "interband_onset_eV": null, "reflectance_percent": {"450 nm": 37, "550 nm": 34, "633 nm": 34, "650 nm": 35}, "permittivity_at_633_nm": {"ε1": 4.7, "ε2": 7.3}, "dip_in_reflectance": {"wavelength_nm": 590, "reflectance_percent": 32}, "interband_ε2": {"0.5 eV": 15, "0.75 eV": 17, "1 eV": 17, "1.25 eV": 13, "1.5 eV": 11, "2 eV": 7.2, "3 eV": 11, "5 eV": 7.1}, "colour_CIELAB": {"L*": 65, "a*": 0, "b*": -4, "C*": 4}, "sunlight_absorbed_by_an_opaque_piece_percent": 59, "daylight_through_a_10_nm_film_percent": 44, "width_of_hyperbolic_range_eV": 0.12, "absorption_of_a_small_sphere_in_water_um2_per_um3": {"400 to 700 nm": 13, "700 to 1350 nm": 6.9}, "mean_interband_ε2_from_800_to_2500_nm": 15}, "ground_state": {"method": "r²SCAN+rVV10", "program": "dft", "energy_above_hull_meV_per_atom": 137, "magnetic_order": "none"}, "notes_on_the_results": {"notes": ["The free electrons' plasma energy is 2.72 eV (3.9 along a, 2.0 along b and 1.7 along c). The plasmon is given for light polarised along a, where the crystal conducts best. That polarisation's ε₁ first rises through zero at 1.90 eV, but with an ε₂ of 9.7 that is too damped to count as a plasmon. The lowest zero that is sharp, or has little loss, is the plasmon at 10.32 eV.", "Up to 8 eV, the mean ε₂ of the transitions between bands has local peaks of 21 at 0.9 eV and 12 at 3.5 eV. For light polarised along a, the ε₂ of the transitions between bands is already over 1 at 0.3 eV, the lowest energy that is looked at, so no onset is given. A clear window, in which it stays under 1 just above the plasmon, is looked for only where the plasmon lies under 5 eV.", "At 633 nm, depending on the polarisation, it reflects 40% along a, 31% along b and 31% along c, a contrast of 9 points.", "Between 0.5 and 5 eV, a small sphere of it in water absorbs with its most prominent peak at 1.92 eV, where its cross-section for each volume is 13 μm² per μm³ and ε is 0.15 + 9.7i for the polarisation that absorbs most. By 5 eV that cross-section has risen further, to 70. The sphere's plasmon needs ε₁ near −3.5 and a small ε₂.", "From 0.42 eV to 0.54 eV the crystal is hyperbolic: ε₁ is negative for one polarisation and positive for another, and in both larger in size than ε₂. The loss matters least at 0.49 eV, where ε is −45 + 37i along a, −5.5 + 8.5i along b and 19 + 16i along c. Its lower end is set by the positive ε₁, and just beyond it ε is 16 + 16i along c. Its upper end is set by the negative ε₁, and just beyond it ε is −32 + 33i along a."]}, "run_times": {"this_property": ["r²SCAN+rVV10 single point with independent-particle optics (7 atoms, 243 k-points, 126 bands, k·p interpolation between the k-points): 2.6 min on 4 vCPUs (Intel Xeon)."]}}